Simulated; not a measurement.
{"property": "formation energy and charge levels of a defect in a 2D semiconductor or insulator", "host": "monolayer MoS₂ (2H)", "formula": "MoS2", "defect": "Ti on a site of Mo beside a vacancy on a site of S", "symbol": "Ti_Mo–v_S", "series": ["Atoms on a site of Mo, beside a vacancy on a site of S, in monolayer MoS₂, with what is put in changing", "Monolayers with Ti on the site of a cation beside a vacancy on the site of an anion, with the host changing"], "method": "Plane-wave PAW DFT in our DFT code, on a free-standing monolayer that repeats only in its plane, with no symmetry and no vibrations. r²SCAN+rVV10 made 68 rough relaxations in a cell of 48 sites at one k-point, from different sites, remade bonds, random moves and net spins, and from the lowest neutral shapes among 120 relaxations in the learned potential PET-MAD and in another. r²SCAN+rVV10 relaxed the lowest few at each charge in the main cell of 108 sites at Γ, and HSE06, which has no dispersion here, relaxed the lowest few of those, and each charge's shape at the next. r²SCAN+rVV10 also tried HSE06's lowest. rev-vdW-DF2 relaxed only r²SCAN+rVV10's lowest, or failing that HSE06's. Each of these three functionals has its own lattice, which is held. Forces were brought under 0.025 eV/Å. The charges from −2 to +2 were tried. The screened hybrid is a single point on HSE06's structure. It is r²SCAN with a share of exact exchange that follows the sheet's calculated screening, from 6% at short range to 100% at long range. Spin–orbit coupling is only in the values that name it, which are single points with any moment along the normal. Each listed charge's lowest state in the main cell was tested by our DFT code's search for lower electronic states. A charged cell is corrected to a lone defect by our own form of the dielectric-slab correction (after Komsa and others, Phys. Rev. X 4, 031044), with r²SCAN+rVV10's static polarisabilities and the far atoms' potentials. The large cell has 243 sites.", "lab_check_and_known_error": "This kind missed its lab check for levels, sites and ionisation energies, and passed it for the type of doping. The levels were measured by tunnelling in Mo and W dichalcogenides on substrates, while these sheets are free, and are themselves uncertain by 0.1 to 0.35 eV. With spin–orbit shifts added, HSE06's one-electron levels missed 21 measured depths by 0.30 eV on average (14% of the gap, against a mark of 10%), mostly by being shallower, and ordered 87% of clearly different pairs rightly. Its charge transition levels missed 12 by 0.29 eV (15%), the screened hybrid's by 0.27 (14%), and both ordered only 55% rightly. HSE06 had the measured type of doping in 24 of 26 cases, and the site, shape or spin in 10 of 14, some of them measured on thicker crystals, and two hosts' ionisation energies missed by 3% on average. Before doubtful measurements were set aside those were 25 of 29, 10 of 15 and, for three hosts, 6%. No formation energy was checked against a measurement. In r²SCAN+rVV10, and mostly in Mo and W dichalcogenides, a cell about twice as large moved formation energies and levels by 0.02 eV on average (under 1% of the mean energy or gap), though a shallow carrier's can move by 0.2. In that functional VASP repeated 49 formation energies to 0.02 eV on average (0.7% of their mean size), and 99 levels to under 0.01 eV (0.3% of the gap). In 59 cases from across this kind, a search with three times the starts found an HSE06 state that was over 0.1 eV lower (4% of a typical gap) at 10 of 195 charges, by up to 0.85 eV, though at none in a Mo or W dichalcogenide.", "definitions": "A defect counts as named while its guests stay near their sites and no other atom leaves its own by most of a bond. Other defects of the same atoms, such as swaps, weren't searched in full. Charge transition levels are thermodynamic, between the lowest shapes and spins found at each charge, and include the weakly screened energy of charging a sheet in vacuum. Of the band gaps, only the screened hybrid's and G₀W₀'s have that energy too, so a level just beyond another method's edge (a negative depth) can be inside a free sheet's gap. The screened hybrid's depths can be a few tenths of an eV too large, as its gap is mostly wider than G₀W₀'s and lacks spin–orbit coupling. A substrate or a dielectric would narrow the gap, and make donors and acceptors shallower. A carrier spreads over the cell if its mean weight on the outer half of the atoms is over 60% of that on all. A charge that is only such a carrier isn't counted, and a method that doesn't hold a charge has no value for its levels. A defect that is positive at mid-gap acts as a donor, and one that is negative as an acceptor, while a neutral one may still be a deep trap. There two charges are given where a level lies within 0.1 eV, and a neutral defect's spread carrier counts as given up. The screening length is 2π times the in-plane polarisability. One-electron levels are Kohn–Sham eigenvalues above that method's valence band, aligned by the far atoms with no charge correction. They're among the ten bands on either side of the last filled one, less those that spread over the cell. Without spin or spin–orbit coupling each holds two electrons. HSE06's solid reservoirs have r²SCAN+rVV10's cells, which are scaled to its own minimum unless they hold layers, chains or molecules. In a limit that is rich in one of the host's elements, the monolayer sets the other's, and no further compound is considered. A method in which the monolayer is unstable against its elements has no such limits. Heights count from the bent sheet, and nearest atoms are in Å from the defect's middle, with z along the normal. Moments are Hirshfeld's. A small v is a vacancy.", "notes": ["In r²SCAN+rVV10 the level to the charge +2 lies well inside the valence band, and isn't listed."], "host_values": {"lattice_constants_Å": {"HSE06": [3.15], "r²SCAN+rVV10": [3.172], "rev-vdW-DF2": [3.17]}, "bonds_in_HSE06_Å": {"Mo–S": [2.39]}, "band_gap_eV": {"HSE06": 2.22, "screened hybrid": 2.75, "r²SCAN+rVV10": 1.77, "rev-vdW-DF2": 1.73, "r²SCAN+rVV10 with spin–orbit coupling": 1.73, "G₀W₀ from r²SCAN, on HSE06's structure": 2.49}, "valence_band_from_the_vacuum_eV": {"HSE06": -6.38, "screened hybrid": -6.66, "r²SCAN+rVV10": -6.16, "rev-vdW-DF2": -6.16, "r²SCAN+rVV10 with spin–orbit coupling": -6.12}, "static_screening_length_in_r²SCAN+rVV10_Å": 42.2, "formation_energy_eV_per_formula_unit": {"HSE06": -2.92, "r²SCAN+rVV10": -2.78, "rev-vdW-DF2": -2.68}}, "formation_energy_when_neutral_eV": {"from hcp Ti, bcc Mo and α-S": {"HSE06": 2.34, "r²SCAN+rVV10": 2.27, "rev-vdW-DF2": 2.36, "r²SCAN+rVV10 in the large cell": 2.26}, "on the two limits": "They are lower bounds, since a guest's own compounds with the host's elements may form first, which can raise them by several eV.", "Mo-rich, with Ti from hcp Ti": {"HSE06": 0.87, "r²SCAN+rVV10": 0.88, "rev-vdW-DF2": 1.03}, "S-rich, with Ti from hcp Ti": {"HSE06": -0.59, "r²SCAN+rVV10": -0.51, "rev-vdW-DF2": -0.31}}, "energy_to_part_it_into_its_two_neutral_defects_eV": {"HSE06": 0.57, "r²SCAN+rVV10": 0.48, "rev-vdW-DF2": 0.43}, "charge_with_the_Fermi_level_at_mid_gap": {"HSE06": "-1", "screened hybrid": "-1", "r²SCAN+rVV10": "0 or -1", "rev-vdW-DF2": "0 or -1"}, "charges_stable_within_the_gap": {"HSE06": [0, -1, -2], "screened hybrid": [1, 0, -1, -2]}, "charge_transition_levels": [{"transition": "(+1/0)", "from_the_vacuum_eV": {"HSE06": -6.39, "screened hybrid": -6.39, "r²SCAN+rVV10": -6.35, "rev-vdW-DF2": -6.35, "r²SCAN+rVV10 with spin–orbit coupling": -6.34, "r²SCAN+rVV10 in the large cell": -6.35}, "above_the_valence_band_eV": {"HSE06": -0.02, "screened hybrid": 0.27, "r²SCAN+rVV10": -0.19, "rev-vdW-DF2": -0.19, "r²SCAN+rVV10 with spin–orbit coupling": -0.21, "r²SCAN+rVV10 in the large cell": -0.19}, "below_the_conduction_band_eV": {"HSE06": 2.24, "screened hybrid": 2.48, "r²SCAN+rVV10": 1.96, "rev-vdW-DF2": 1.92, "r²SCAN+rVV10 with spin–orbit coupling": 1.94, "r²SCAN+rVV10 in the large cell": 1.96}}, {"transition": "(0/-1)", "from_the_vacuum_eV": {"HSE06": -5.37, "screened hybrid": -5.4, "r²SCAN+rVV10": -5.32, "rev-vdW-DF2": -5.35, "r²SCAN+rVV10 with spin–orbit coupling": -5.32, "r²SCAN+rVV10 in the large cell": -5.32}, "above_the_valence_band_eV": {"HSE06": 1.01, "screened hybrid": 1.26, "r²SCAN+rVV10": 0.84, "rev-vdW-DF2": 0.81, "r²SCAN+rVV10 with spin–orbit coupling": 0.81, "r²SCAN+rVV10 in the large cell": 0.84}, "below_the_conduction_band_eV": {"HSE06": 1.21, "screened hybrid": 1.49, "r²SCAN+rVV10": 0.93, "rev-vdW-DF2": 0.92, "r²SCAN+rVV10 with spin–orbit coupling": 0.92, "r²SCAN+rVV10 in the large cell": 0.92}}, {"transition": "(-1/-2)", "from_the_vacuum_eV": {"HSE06": -4.31, "screened hybrid": -4.35, "r²SCAN+rVV10": -4.32, "rev-vdW-DF2": -4.42, "r²SCAN+rVV10 with spin–orbit coupling": -4.32, "r²SCAN+rVV10 in the large cell": -4.34}, "above_the_valence_band_eV": {"HSE06": 2.06, "screened hybrid": 2.31, "r²SCAN+rVV10": 1.84, "rev-vdW-DF2": 1.74, "r²SCAN+rVV10 with spin–orbit coupling": 1.8, "r²SCAN+rVV10 in the large cell": 1.82}, "below_the_conduction_band_eV": {"HSE06": 0.16, "screened hybrid": 0.44, "r²SCAN+rVV10": -0.07, "rev-vdW-DF2": -0.01, "r²SCAN+rVV10 with spin–orbit coupling": -0.07, "r²SCAN+rVV10 in the large cell": -0.05}}], "agreement_of_the_methods": "HSE06, r²SCAN+rVV10 and rev-vdW-DF2 agree on the sign of the formation energy from the elements, and span 0.09 eV, or 4% of the largest. HSE06, screened hybrid, r²SCAN+rVV10 and rev-vdW-DF2 agree on its charge at mid-gap, though a level lies close to there. From the vacuum, the 4 functionals' (+1/0) levels span 0.04 eV, or 2% of HSE06's gap. From the vacuum, the 4 functionals' (0/-1) levels span 0.08 eV, or 4% of HSE06's gap. From the vacuum, the 4 functionals' (-1/-2) levels span 0.11 eV, or 5% of HSE06's gap.", "states": [{"charge": 1, "method": "HSE06", "net_spin_μB": 1, "structure": "One Ti lies 0.18 Å along the normal and 0.26 Å sideways from a site of Mo, with 5 S at 2.30 (×2), 2.34, 2.36 and 2.41 Å and 6 Mo at 2.94, 3.00, 3.11, 3.26, 3.44 and 3.54 Å. A site of S is empty, and around it Mo–Mo is 3.31 Å, against 3.15 Å in the perfect sheet. The two sites are 2.39 Å apart.", "largest_moments_μB": ["Mo 0.53", "Mo 0.11", "Mo 0.06"], "Bader_charges_e": ["Ti +1.70"], "one_electron_levels_in_the_gap_eV": {"HSE06": ["0.91: up, empty, 50% on Mo, 40% on S, 10% on Ti", "1.40: up, empty, 65% on Mo, 28% on S, 7% on Ti", "1.97: up, empty, 48% on Mo, 32% on S, 20% on Ti", "0.59: down, empty, 59% on Mo, 33% on S, 8% on Ti", "1.12: down, empty, 51% on Mo, 38% on S, 11% on Ti", "1.70: down, empty, 69% on Mo, 29% on S", "2.13: down, empty, 43% on Mo, 29% on S, 28% on Ti"], "r²SCAN+rVV10 with spin–orbit coupling": ["0.17: empty", "0.52: empty", "0.63: empty", "0.96: empty", "1.13: empty", "1.45: empty", "1.53: empty"]}, "charge_correction_eV": 0.77, "nearest_atoms": ["Ti 0.03 -1.04 -0.23", "S -0.04 1.00 -1.29", "S -1.60 -1.66 1.42", "S 1.62 -1.79 -1.71", "S 1.52 -1.66 1.46", "S -1.69 -1.77 -1.68", "Mo 1.62 2.01 -0.06", "Mo -1.69 2.06 -0.10", "Mo 1.56 -3.55 -0.06", "Mo -1.62 -3.54 -0.06", "Mo 3.13 -0.75 -0.08", "S -3.14 1.04 1.47", "S 1.54 3.75 1.53", "S -1.60 3.76 1.53", "S 3.11 1.04 1.50", "Mo -3.22 -0.79 -0.09", "S -0.03 -4.46 -1.59"], "next_states_found": [{"higher_by_eV": {"HSE06": 0.08}, "net_spin_μB": 3, "structure": "One Ti lies 0.14 Å along the normal and 0.14 Å sideways from a site of Mo, with 5 S at 2.34 (×2), 2.36 and 2.38 (×2) Å and 6 Mo at 3.05 (×2), 3.18 (×2) and 3.35 (×2) Å. A site of S is empty, and around it Mo–Mo is 3.18 Å, against 3.15 Å in the perfect sheet. The two sites are 2.39 Å apart."}]}, {"charge": 0, "method": "HSE06", "net_spin_μB": 0, "structure": "One Ti lies 0.15 Å along the normal and 0.23 Å sideways from a site of Mo, with 5 S at 2.28, 2.34 (×2) and 2.36 (×2) Å and 6 Mo at 3.00 (×2), 3.17 (×2) and 3.45 (×2) Å. A site of S is empty, and around it Mo–Mo is 3.30 Å, against 3.15 Å in the perfect sheet. The two sites are 2.39 Å apart.", "Bader_charges_e": ["Ti +1.69"], "one_electron_levels_in_the_gap_eV": {"HSE06": ["0.10: filled, 57% on Mo, 35% on S, 7% on Ti", "0.16: filled, 64% on Mo, 30% on S, 5% on Ti", "1.15: empty, 50% on Mo, 39% on S, 11% on Ti", "1.69: empty, 69% on Mo, 28% on S"], "r²SCAN+rVV10 with spin–orbit coupling": ["0.08 (×2): filled", "0.12 (×2): filled", "0.68 (×2): empty", "1.17 (×2): empty", "1.66 (×2): empty"]}, "nearest_atoms": ["Ti 0.00 -1.03 -0.20", "S 0.00 0.98 -1.30", "S -1.56 -1.67 1.45", "S 1.56 -1.67 1.45", "S 1.64 -1.79 -1.68", "S -1.64 -1.79 -1.68", "Mo -1.65 2.00 -0.09", "Mo 1.65 2.00 -0.10", "Mo 1.61 -3.55 -0.05", "Mo -1.61 -3.55 -0.05", "S 1.57 3.73 1.51", "S -1.57 3.73 1.52", "S -3.12 1.03 1.49", "S 3.12 1.03 1.48", "Mo 3.16 -0.76 -0.09", "Mo -3.16 -0.76 -0.09", "S 0.00 -4.46 -1.57"], "next_states_found": [{"higher_by_eV": {"HSE06": 0.11}, "net_spin_μB": 2, "structure": "One Ti lies 0.09 Å along the normal from a site of Mo, with 5 S at 2.33, 2.37 (×2) and 2.39 (×2) Å and 6 Mo at 3.15 (×2), 3.17 (×2) and 3.21 (×2) Å. A site of S is empty, and around it Mo–Mo is 3.19 Å, against 3.15 Å in the perfect sheet. The two sites are 2.39 Å apart."}]}, {"charge": -1, "method": "HSE06", "net_spin_μB": 1, "structure": "One Ti lies 0.10 Å along the normal and 0.09 Å sideways from a site of Mo, with 5 S at 2.35 (×3) and 2.37 (×2) Å and 6 Mo at 3.09 (×2), 3.15 (×2) and 3.25 (×2) Å. A site of S is empty, and around it Mo–Mo is 3.16 Å, against 3.15 Å in the perfect sheet. The two sites are 2.39 Å apart.", "largest_moments_μB": ["Mo 0.31", "Mo 0.31", "Ti 0.19", "S 0.12"], "Bader_charges_e": ["Ti +1.67"], "one_electron_levels_in_the_gap_eV": {"HSE06": ["0.13: up, filled, 59% on Mo, 32% on S, 8% on Ti", "0.24: up, filled, 62% on Mo, 30% on S, 8% on Ti", "0.30: up, filled, 46% on Mo, 37% on S, 17% on Ti", "1.79: up, empty, 69% on Mo, 27% on S", "0.28: down, filled, 61% on Mo, 31% on S, 8% on Ti", "0.34: down, filled, 55% on Mo, 35% on S, 10% on Ti", "1.37: down, empty, 55% on Mo, 33% on S, 12% on Ti", "2.14: down, empty, 74% on Mo, 23% on S"], "r²SCAN+rVV10 with spin–orbit coupling": ["0.02: filled", "0.05: filled", "0.11: filled", "0.20: filled", "0.25: filled", "0.33 (×2): filled", "0.84: empty", "1.33: empty", "1.58: empty"]}, "charge_correction_eV": 0.76, "nearest_atoms": ["Ti 0.00 -0.95 -0.15", "S -1.55 -1.73 1.47", "S 1.54 -1.73 1.47", "S 0.00 0.93 -1.54", "S 1.60 -1.82 -1.64", "S -1.60 -1.82 -1.65", "Mo 1.58 1.89 -0.10", "Mo -1.58 1.89 -0.10", "S 3.08 0.96 1.49", "S -3.08 0.96 1.49", "S -1.54 3.63 1.50", "S 1.54 3.63 1.50", "Mo 1.59 -3.60 -0.04", "Mo -1.59 -3.60 -0.04", "Mo 3.15 -0.84 -0.07", "Mo -3.15 -0.84 -0.07"]}, {"charge": -2, "method": "HSE06", "net_spin_μB": 0, "structure": "One Ti lies 0.08 Å along the normal from a site of Mo, with 5 S at 2.37 (×4) and 2.39 Å and 6 Mo at 3.11 (×2), 3.14 (×2) and 3.18 (×2) Å. A site of S is empty, and around it Mo–Mo is 3.03 Å, against 3.15 Å in the perfect sheet. The two sites are 2.39 Å apart.", "Bader_charges_e": ["Ti +1.65"], "one_electron_levels_in_the_gap_eV": {"HSE06": ["0.23: filled, 66% on Mo, 29% on S, 5% on Ti", "0.39: filled, 59% on Mo, 30% on S, 11% on Ti", "0.47: filled, 58% on Mo, 33% on S, 9% on Ti", "0.60: filled, 49% on Mo, 33% on S, 17% on Ti"], "r²SCAN+rVV10 with spin–orbit coupling": ["0.20 (×2): filled", "0.36 (×2): filled", "0.46 (×2): filled", "0.60 (×2): filled"]}, "charge_correction_eV": 3.07, "nearest_atoms": ["Ti 0.00 -0.90 -0.14", "S 1.53 -1.77 1.47", "S -1.53 -1.77 1.47", "S 0.00 0.89 -1.69", "S 1.58 -1.85 -1.63", "S -1.58 -1.85 -1.63", "Mo 1.51 1.81 -0.13", "Mo -1.51 1.81 -0.13", "S 3.04 0.91 1.47", "S -3.03 0.91 1.47", "S -1.51 3.56 1.48", "S 1.51 3.56 1.48", "Mo -3.14 -0.90 -0.06", "Mo 3.14 -0.90 -0.06", "Mo 1.58 -3.65 -0.03", "Mo -1.58 -3.65 -0.03"]}], "run_times": ["r²SCAN+rVV10 single point in our DFT code (48 atoms): 16 s on 4 vCPUs (AMD EPYC).", "r²SCAN+rVV10 rough relaxations of the search, up to eight in turn, in our DFT code, 19 runs (47 atoms): 40 to 1,102 s each on 4 vCPUs (AMD EPYC, Intel Xeon).", "relaxations with a learned potential, and not DFT (47 atoms): 7 s on one shared H100.", "relaxations with the learned potential PET-MAD, and not DFT (47 atoms): 153 s on 16 vCPUs (AMD EPYC).", "r²SCAN+rVV10 single point in our DFT code, 6 runs (107 to 108 atoms): 25 to 102 s each on 16 vCPUs (AMD EPYC).", "r²SCAN+rVV10 relaxation in our DFT code, 11 runs (107 atoms): 60 to 204 s each on 16 vCPUs (AMD EPYC).", "HSE06 single point in our DFT code (108 atoms): 13 s on one H200.", "HSE06 relaxation in our DFT code, 9 runs (107 atoms): 14 to 27 s each on one H200.", "HSE06 search for a lower electronic state in our DFT code, 4 runs (107 atoms): 38 to 56 s each on one H200.", "r²SCAN+rVV10 search for a lower electronic state in our DFT code, 4 runs (107 atoms): 231 to 504 s each on 16 vCPUs (AMD EPYC).", "screened hybrid single point in our DFT code (108 atoms): 22 s on one H200.", "screened hybrid single point with a search for a lower electronic state in our DFT code, 4 runs (107 atoms): 30 to 85 s each on one H200.", "rev-vdW-DF2 single point in our DFT code (108 atoms): 21 s on 16 vCPUs (AMD EPYC).", "rev-vdW-DF2 relaxation with a search for a lower electronic state in our DFT code, 4 runs (107 atoms): 72 to 196 s each on 16 vCPUs (AMD EPYC).", "r²SCAN+rVV10 spin–orbit single point in our DFT code (108 atoms): 10 s on one H200.", "r²SCAN+rVV10 spin–orbit single point with a search for a lower electronic state in our DFT code, 4 runs (107 atoms): 15 to 32 s each on one H200.", "r²SCAN+rVV10 single point in our DFT code (243 atoms): 14 s on one H200.", "r²SCAN+rVV10 relaxation in our DFT code, 4 runs (242 atoms): 14 to 42 s each on one H200."]}